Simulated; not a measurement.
{"series": "Permittivity and gap: rock-salt ZnO with n times 1 Be for Zn, with its cations in a quasi-random order, stress-free", "what_changes": "the share", "about": "These values are gathered from the members' own records, and the series may have further members that aren't given here. A pair of members is compared in the methods that have both. The methods disagree on it if two put it in opposite orders, each by more than any stated margin, and it's otherwise too close to tell if one is within that margin. Signs are counted likewise. A percentage is null where the mean size is within the margin. Agreement between methods doesn't show that they're right.", "quantities": [{"quantity": "1000 over the mean static permittivity", "methods_and_checks": [{"for": ["n = 0"], "about": "DFT in VASP at 0 K, in small ordered cells, from structures that the learned potential PET-MAD proposed. Each functional has its own relaxations. Of the checks against measurements that bear on such cells, r²SCAN+rVV10 passed 2 and missed none, as the members' records say."}, {"for": ["n = 1 in 16 formula units, Zn₁₅BeO₁₆", "n = 2 in 16 formula units, Zn₁₄Be₂O₁₆", "n = 4 in 16 formula units, Zn₁₂Be₄O₁₆"], "about": "DFT in VASP at 0 K, in small ordered cells, from structures that the learned potential PET-MAD proposed. Each functional has its own relaxations. Of the checks against measurements that bear on such cells, r²SCAN+rVV10 passed 2 and missed 1, as the members' records say. It missed the check of changes with doping and alloying. A doped cell is one arrangement in one shape of cell, either of which can decide the sign of a change."}], "members": [{"member": "n = 0", "note": "Its own record lists a doubt.", "r²SCAN+rVV10": 45.2, "PBEsol": 38.3, "LDA": 41.6}, {"member": "n = 1 in 16 formula units, Zn₁₅BeO₁₆", "note": "By formal charges, its ions' shifts give a polarisation in µC/cm² of 17.2 in r²SCAN+rVV10, 17.9 in PBEsol and 17.4 in the LDA. Its own record lists a doubt.", "r²SCAN+rVV10": 45.7, "PBEsol": 38.6, "LDA": 42.2}, {"member": "n = 2 in 16 formula units, Zn₁₄Be₂O₁₆", "note": "Its own record lists a doubt."}, {"member": "n = 4 in 16 formula units, Zn₁₂Be₄O₁₆", "note": "As the cell repeats, its added Be atoms form endless rows of sites under 4 Å apart. By formal charges, its ions' shifts give a polarisation in µC/cm² of 21.3 in r²SCAN+rVV10, 34.8 in PBEsol and 35.5 in the LDA. The rock-salt cell is at the edge of what counts as that phase, since in PBEsol and the LDA its bonds or its shape have changed by more than the search itself allowed. The rock-salt cell ends in another form in r²SCAN+rVV10 than in PBEsol and the LDA, so their values are for different structures, in which some distances differ by about 1.1 Å or more, even at one volume. Its own record lists a doubt.", "r²SCAN+rVV10": 49.5, "PBEsol": 58.8, "LDA": 60.8}]}, {"quantity": "the permittivity between fields of ±1 MV/cm along the most polarisable axis", "methods_and_checks": [{"for": ["n = 0"], "about": "DFT in VASP at 0 K, in small ordered cells, from structures that the learned potential PET-MAD proposed. Each functional has its own relaxations. For such cells it has no check against measurements."}, {"for": ["n = 1 in 16 formula units, Zn₁₅BeO₁₆", "n = 2 in 16 formula units, Zn₁₄Be₂O₁₆", "n = 4 in 16 formula units, Zn₁₂Be₄O₁₆"], "about": "DFT in VASP at 0 K, in small ordered cells, from structures that the learned potential PET-MAD proposed. Each functional has its own relaxations. For such cells it has no check against measurements. A doped cell is one arrangement in one shape of cell, either of which can decide the sign of a change."}], "members": [{"member": "n = 0", "note": "Its own record lists a doubt.", "r²SCAN+rVV10": 22.0, "PBEsol": 26.1, "LDA": 24.1}, {"member": "n = 1 in 16 formula units, Zn₁₅BeO₁₆", "note": "Its own record lists a doubt.", "r²SCAN+rVV10": 21.9, "PBEsol": 25.9, "LDA": 23.7}, {"member": "n = 2 in 16 formula units, Zn₁₄Be₂O₁₆", "note": "The field switches it in every functional. Its own record lists a doubt."}, {"member": "n = 4 in 16 formula units, Zn₁₂Be₄O₁₆", "note": "As the cell repeats, its added Be atoms form endless rows of sites under 4 Å apart. The rock-salt cell is at the edge of what counts as that phase, since in PBEsol and the LDA its bonds or its shape have changed by more than the search itself allowed. The rock-salt cell ends in another form in r²SCAN+rVV10 than in PBEsol and the LDA, so their values are for different structures, in which some distances differ by about 1.1 Å or more, even at one volume. Its own record lists a doubt.", "r²SCAN+rVV10": 25.5, "PBEsol": 19.7, "LDA": 19.4}]}, {"quantity": "the gap, in eV", "methods_and_checks": [{"for": ["n = 0"], "about": "DFT in VASP at 0 K, in small ordered cells, from structures that the learned potential PET-MAD proposed. Each functional has its own relaxations, but for the hybrids and any G₀W₀, which are on the r²SCAN+rVV10 structures. Of the checks against measurements that bear on such cells, HSE06 passed 1 and missed none, as the members' records say."}, {"for": ["n = 1 in 16 formula units, Zn₁₅BeO₁₆", "n = 2 in 16 formula units, Zn₁₄Be₂O₁₆", "n = 4 in 16 formula units, Zn₁₂Be₄O₁₆"], "about": "DFT in VASP at 0 K, in small ordered cells, from structures that the learned potential PET-MAD proposed. Each functional has its own relaxations, but for the hybrids and any G₀W₀, which are on the r²SCAN+rVV10 structures. Of the checks against measurements that bear on such cells, HSE06 passed 1 and missed none, as the members' records say. A doped cell is one arrangement in one shape of cell, either of which can decide the sign of a change."}], "members": [{"member": "n = 0", "note": "Its own record lists a doubt.", "r²SCAN+rVV10": 1.56, "PBEsol": 0.86, "LDA": 1.11, "HSE06": 2.78, "dielectric-dependent hybrid": 2.85, "G₀W₀": 2.67}, {"member": "n = 1 in 16 formula units, Zn₁₅BeO₁₆", "note": "Its own record lists a doubt.", "r²SCAN+rVV10": 1.67, "PBEsol": 0.99, "LDA": 1.23, "HSE06": 2.9, "dielectric-dependent hybrid": 3.01}, {"member": "n = 2 in 16 formula units, Zn₁₄Be₂O₁₆", "note": "Its own record lists a doubt.", "r²SCAN+rVV10": 1.67, "PBEsol": 0.99, "LDA": 1.24, "HSE06": 2.89, "dielectric-dependent hybrid": 3.07}, {"member": "n = 4 in 16 formula units, Zn₁₂Be₄O₁₆", "note": "As the cell repeats, its added Be atoms form endless rows of sites under 4 Å apart. The rock-salt cell is at the edge of what counts as that phase, since in PBEsol and the LDA its bonds or its shape have changed by more than the search itself allowed. The rock-salt cell ends in another form in r²SCAN+rVV10 than in PBEsol and the LDA, so their values are for different structures, in which some distances differ by about 1.1 Å or more, even at one volume. Its own record lists a doubt.", "r²SCAN+rVV10": 1.83, "PBEsol": 1.14, "LDA": 1.27, "HSE06": 3.03, "dielectric-dependent hybrid": 3.45}], "agreement": {"margin": 0.02, "all methods": {"on_each_member's_sign": {"agree": 4, "disagree": 0}, "on_each_pair's_order": {"agree": 5, "disagree": 0, "too_close_to_tell": 1}}, "PBEsol against r²SCAN+rVV10": {"on_each_member's_sign": {"agree": 4, "disagree": 0}, "on_each_pair's_order": {"agree": 5, "disagree": 0, "too_close_to_tell": 1}, "mean_difference": -0.688, "mean_absolute_difference_as_percent_of_the_mean_size": 40.9, "mean_absolute_difference_in_changes_between_members_as_percent_of_their_mean_size": 8.6}, "LDA against r²SCAN+rVV10": {"on_each_member's_sign": {"agree": 4, "disagree": 0}, "on_each_pair's_order": {"agree": 5, "disagree": 0, "too_close_to_tell": 1}, "mean_difference": -0.47, "mean_absolute_difference_as_percent_of_the_mean_size": 27.9, "mean_absolute_difference_in_changes_between_members_as_percent_of_their_mean_size": 49.4}, "HSE06 against r²SCAN+rVV10": {"on_each_member's_sign": {"agree": 4, "disagree": 0}, "on_each_pair's_order": {"agree": 5, "disagree": 0, "too_close_to_tell": 1}, "mean_difference": 1.22, "mean_absolute_difference_as_percent_of_the_mean_size": 72.4, "mean_absolute_difference_in_changes_between_members_as_percent_of_their_mean_size": 11.1}, "dielectric-dependent hybrid against r²SCAN+rVV10": {"on_each_member's_sign": {"agree": 4, "disagree": 0}, "on_each_pair's_order": {"agree": 5, "disagree": 0, "too_close_to_tell": 1}, "mean_difference": 1.41, "mean_absolute_difference_as_percent_of_the_mean_size": 84.0, "mean_absolute_difference_in_changes_between_members_as_percent_of_their_mean_size": 129.6}}}]}